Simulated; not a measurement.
{"material": "amorphous SiO₂/largely crystalline HfO₂ with an oxide layer of 50% Ga and 50% Ti", "family": "dipole layers between amorphous silica and largely crystalline hafnia", "design": {"dopant": "Ga", "codopant": "Ti", "share": 50}, "added_cations_1e14_per_cm2": {"Ga": 3.63, "Ti": 3.63}, "method": "Learned potentials made this structure. NEP89 quenched the two films, and PET-MAD relaxed them, and then, with every mass set to 25 u, melted the middle of the stack at 5000 K, held it at 3200 K for 4.5 ps, cooled it to 1400 K in 9 ps and then to 100 K, and relaxed it. r²SCAN at 500 eV (PAW, Γ point, dipole correction) then relaxed it for up to 12 steps, towards 0.12 eV/Å. Atoms tagged 0 stayed where the potentials put them, and those tagged 2 moved as one body. The undoped stacks' and crystalline oxides' values were calculated beforehand in the DFT code, with the same PAW files. A threshold shift is the vacuum step of a blank, which is the same stack with a layer of HfO₂, less this stack's.", "check_against_measurements": "This method missed its check: for six elements, differences between mean shifts were 0.32 V off, where 0.25 was allowed and predicting no change gives 0.44. That supports a large change's direction, and not its size. The other quantities are unchecked. No measured shift was compared for Ga. Measured with Ti alone, in other stacks: about +0.25 V for 1 nm of its oxide (Maeng et al., Applied Physics Letters 96, 082905, 2010).", "limits": "There is no silicon channel, gate metal or fixed charge, and the layer was put at the interface by hand. The potentials have no explicit long-range electrostatics. PET-MAD's energies favour large dipoles more than r²SCAN's do, so it probably exaggerates differences between layers. The slab's free faces can set its gap. The melt's height is fixed by an assumed volume for each oxide, which the added thickness mostly repeats.", "note": "This is one small glass. Its step scatters from glass to glass by 0.6 to 1.2 V, depending on the layer, so only the mean of many is a prediction. A state's shares are as the DFT code divides it among the atoms, and another division would give other shares.", "zero_of_the_shifts": "The blank only adds HfO₂ to HfO₂, which should shift nothing, yet its vacuum step lies 0.26 ± 0.05 V from that of the stack with no layer, for an unknown cause. So the zero of these shifts is unsure by about that much, and those from the blank were mostly more negative than the measured ones.", "threshold_shift_of_all_cells_V": {"mean": 0.102, "standard_error": 0.063, "cells": 127, "mean_from_the_stack_with_no_layer": 0.364}, "r2SCAN": {"vacuum_step_hafnia_less_silica_eV": -1.02, "slab_gap_eV": 3.239, "highest_filled_state_shares": {"O": 0.95, "Si": 0.0, "Hf": 0.05, "Ga": 0.0, "Ti": 0.0}, "lowest_empty_state_shares": {"O": 0.18, "Si": 0.0, "Hf": 0.02, "Ga": 0.0, "Ti": 0.8}, "threshold_shift_V": -0.834, "largest_force_left_eV_per_angstrom": 0.053, "dopants": {"Ga": {"effective_coordination_number": 3.88, "oxygen_bond_angstrom": 1.853, "share_of_its_oxygens_on_Si": 0.21, "share_of_its_oxygens_on_Hf": 0.64}, "Ti": {"effective_coordination_number": 3.82, "oxygen_bond_angstrom": 1.834, "share_of_its_oxygens_on_Si": 0.15, "share_of_its_oxygens_on_Hf": 0.46}}, "Si_O_Si_bridges": 45, "oxygens_on_one_Si": 6, "O_O_bonds": 0}, "structure_from_the_learned_potentials": {"cell_angstrom": [10.5, 10.5, 29.0], "elements": "O O O O O O O O O O Si O O Si O Si O Si Si Si O O Si O Si Si O O O O O O O O O Si Si Si Si O O O O Si Si Si Si O O O O O O Si O Si Si Si O Si Si O O O Si O O O O O O O Hf O O Hf O O O Hf Hf O Hf O Hf Hf Hf Hf O Hf O O Hf O O O Hf Hf Hf O O O O O O O O O O O O Hf Hf O Hf Hf O O O Hf O O Hf O O O O O Hf O O O O O O Hf O O Hf O O O O Hf O O Ga O Ti O Ga O Ga O Ga Ti O Ti O O O O O O O Ti", "tags": "0000001010011001100101110011100000010111111100110101001010111010101111111112112222111122112121221122222111122212112212111111212121221221221122221111111111111111111111", "positions_angstrom": [[5.554, 1.892, 6.332], [6.562, 4.452, 5.824], [10.26, 9.547, 7.77], [0.335, 1.472, 8.888], [4.855, 10.169, 7.697], [3.696, 0.195, 5.356], [9.638, 4.575, 11.907], [0.95, 10.071, 5.443], [1.328, 8.467, 12.327], [6.982, 8.707, 7.798], [5.445, 3.518, 6.627], [3.415, 8.066, 13.72], [5.383, 1.893, 10.144], [2.313, 3.588, 6.26], [0.058, 5.784, 8.035], [3.498, 7.146, 9.643], [1.507, 4.292, 16.343], [0.138, 5.9, 6.421], [1.889, 1.726, 8.492], [5.023, 4.769, 14.026], [4.656, 7.613, 8.602], [1.928, 7.192, 9.161], [2.721, 7.623, 12.361], [8.127, 3.828, 9.703], [2.177, 0.62, 5.816], [10.296, 10.442, 9.098], [7.183, 3.933, 12.1], [1.174, 0.584, 12.858], [9.026, 2.04, 11.515], [8.821, 9.131, 5.739], [3.919, 3.954, 6.169], [5.776, 3.847, 8.216], [0.394, 7.495, 6.071], [2.238, 0.575, 7.425], [6.264, 9.827, 5.556], [5.66, 0.467, 10.944], [7.304, 8.705, 6.184], [3.886, 2.054, 10.855], [0.692, 6.141, 9.481], [2.433, 5.987, 12.231], [8.795, 0.078, 9.743], [6.293, 5.601, 10.207], [3.586, 8.005, 11.023], [2.711, 4.908, 11.015], [7.601, 5.665, 6.267], [6.919, 4.729, 9.02], [8.575, 0.488, 11.31], [4.322, 0.801, 11.914], [7.612, 5.646, 7.889], [3.755, 5.585, 9.98], [9.173, 5.46, 5.82], [9.504, 9.987, 12.186], [2.057, 3.175, 7.808], [10.387, 9.056, 6.227], [0.776, 9.899, 10.285], [5.102, 0.3, 6.213], [6.624, 5.459, 11.781], [5.566, 8.991, 8.562], [1.323, 4.791, 10.171], [0.637, 9.854, 11.909], [8.547, 3.55, 11.258], [7.103, 7.134, 5.73], [5.267, 5.616, 12.635], [1.957, 2.213, 5.394], [9.474, 6.221, 12.022], [1.336, 4.87, 5.91], [5.679, 9.626, 10.045], [7.849, 6.482, 12.048], [3.332, 3.463, 11.421], [10.134, 6.742, 10.589], [2.79, 1.55, 9.802], [7.032, 0.396, 11.773], [4.786, 2.607, 18.282], [10.027, 6.847, 13.382], [8.15, 6.983, 19.95], [1.38, 7.072, 22.111], [6.767, 6.562, 17.707], [10.221, 3.796, 17.954], [8.38, 5.707, 23.587], [10.13, 4.407, 23.216], [4.882, 1.823, 22.114], [4.882, 5.704, 23.584], [6.928, 6.798, 15.542], [8.465, 1.433, 20.022], [1.339, 2.555, 17.682], [8.496, 8.004, 18.229], [6.628, 9.656, 23.213], [6.633, 4.411, 23.214], [10.148, 1.318, 17.938], [6.678, 0.047, 19.538], [6.628, 8.184, 21.822], [1.469, 9.365, 19.704], [1.379, 1.822, 22.116], [5.106, 7.721, 16.132], [1.379, 8.512, 23.636], [8.378, 0.454, 23.591], [4.953, 8.029, 18.097], [10.224, 0.052, 19.517], [10.128, 9.658, 23.214], [3.131, 2.933, 21.83], [10.13, 2.934, 21.828], [8.377, 8.513, 23.634], [4.883, 3.264, 23.641], [8.651, 7.711, 16.037], [3.131, 6.462, 17.723], [4.862, 6.816, 19.832], [2.737, 3.658, 18.688], [4.876, 0.454, 23.586], [10.13, 8.183, 21.824], [3.13, 8.185, 21.824], [5.11, 4.4, 19.064], [8.379, 7.072, 22.109], [3.245, 5.42, 19.513], [10.241, 9.08, 17.966], [4.879, 7.072, 22.11], [3.131, 4.407, 23.216], [1.394, 1.499, 19.847], [1.381, 5.703, 23.585], [6.682, 9.111, 17.981], [6.772, 5.569, 19.538], [1.048, 6.909, 15.992], [9.072, 5.029, 15.535], [1.312, 7.824, 18.232], [7.727, 3.108, 16.624], [8.381, 3.264, 23.641], [8.448, 9.521, 19.664], [10.127, 5.655, 21.629], [6.588, 1.576, 18.257], [8.38, 1.821, 22.116], [4.715, 1.553, 20.02], [1.379, 3.261, 23.644], [3.122, 0.406, 21.63], [10.106, 6.543, 18.05], [3.13, 5.656, 21.63], [10.126, 0.405, 21.631], [3.06, 0.094, 19.61], [4.879, 8.512, 23.637], [6.627, 0.406, 21.63], [8.526, 2.614, 18.376], [4.795, 9.53, 19.536], [1.377, 0.453, 23.588], [6.632, 5.656, 21.626], [6.633, 2.934, 21.827], [3.128, 9.659, 23.214], [3.189, 1.224, 17.88], [6.874, 1.97, 14.411], [2.599, 5.777, 16.02], [4.389, 10.464, 15.082], [5.154, 1.816, 14.686], [1.641, 1.227, 15.881], [4.886, 8.68, 14.528], [3.016, 9.107, 17.533], [3.052, 0.084, 16.364], [6.511, 4.901, 14.768], [10.162, 7.822, 14.911], [8.132, 3.284, 14.979], [6.521, 8.05, 14.094], [0.359, 0.805, 14.522], [4.597, 3.243, 13.708], [9.609, 2.165, 14.689], [0.005, 9.621, 14.909], [3.933, 5.507, 14.916], [1.694, 6.729, 19.87], [7.962, 4.1, 19.457], [4.789, 2.528, 16.271], [10.346, 5.242, 16.754]]}, "structure_after_r2SCAN": {"cell_angstrom": [10.5, 10.5, 29.0], "elements": "O O O O O O O O O O Si O O Si O Si O Si Si Si O O Si O Si Si O O O O O O O O O Si Si Si Si O O O O Si Si Si Si O O O O O O Si O Si Si Si O Si Si O O O Si O O O O O O O Hf O O Hf O O O Hf Hf O Hf O Hf Hf Hf Hf O Hf O O Hf O O O Hf Hf Hf O O O O O O O O O O O O Hf Hf O Hf Hf O O O Hf O O Hf O O O O O Hf O O O O O O Hf O O Hf O O O O Hf O O Ga O Ti O Ga O Ga O Ga Ti O Ti O O O O O O O Ti", "tags": "0000001010011001100101110011100000010111111100110101001010111010101111111112112222111122112121221122222111122212112212111111212121221221221122221111111111111111111111", "positions_angstrom": [[5.554, 1.892, 6.332], [6.562, 4.452, 5.824], [10.26, 9.547, 7.77], [0.335, 1.472, 8.888], [4.855, 10.169, 7.697], [3.696, 0.195, 5.356], [9.702, 4.39, 11.815], [0.95, 10.071, 5.443], [1.347, 8.311, 12.248], [6.982, 8.707, 7.798], [5.445, 3.518, 6.627], [3.406, 7.869, 13.75], [5.418, 1.834, 10.169], [2.313, 3.588, 6.26], [0.058, 5.784, 8.035], [3.536, 7.086, 9.649], [1.664, 3.8, 16.36], [0.138, 5.9, 6.421], [1.889, 1.726, 8.492], [5.117, 4.44, 13.986], [4.656, 7.613, 8.602], [1.959, 7.139, 9.191], [2.743, 7.484, 12.355], [8.121, 3.763, 9.643], [2.177, 0.62, 5.816], [10.296, 10.442, 9.098], [7.216, 3.773, 12.028], [1.209, 0.359, 12.914], [9.047, 1.912, 11.474], [8.821, 9.131, 5.739], [3.919, 3.954, 6.169], [5.776, 3.847, 8.216], [0.394, 7.495, 6.071], [2.238, 0.575, 7.425], [6.264, 9.827, 5.556], [5.678, 0.403, 10.959], [7.304, 8.705, 6.184], [3.908, 1.975, 10.853], [0.728, 6.075, 9.476], [2.467, 5.862, 12.196], [8.791, 0.002, 9.734], [6.347, 5.588, 10.24], [3.655, 7.897, 11.058], [2.756, 4.817, 10.967], [7.601, 5.665, 6.267], [6.919, 4.729, 9.02], [8.583, 0.365, 11.311], [4.308, 0.689, 11.883], [7.612, 5.646, 7.889], [3.801, 5.514, 9.941], [9.173, 5.46, 5.82], [9.515, 9.85, 12.171], [2.057, 3.175, 7.808], [10.387, 9.056, 6.227], [0.783, 9.875, 10.275], [5.102, 0.3, 6.213], [6.691, 5.32, 11.798], [5.566, 8.991, 8.562], [1.376, 4.706, 10.11], [0.647, 9.708, 11.888], [8.571, 3.416, 11.178], [7.103, 7.134, 5.73], [5.332, 5.39, 12.658], [1.957, 2.213, 5.394], [9.56, 6.018, 12.02], [1.336, 4.87, 5.91], [5.698, 9.577, 10.051], [7.942, 6.293, 12.122], [3.374, 3.389, 11.417], [10.168, 6.623, 10.601], [2.81, 1.519, 9.782], [7.044, 0.291, 11.794], [4.958, 2.024, 18.245], [10.196, 6.537, 13.384], [8.301, 6.34, 19.91], [1.538, 6.397, 22.076], [6.833, 6.019, 17.673], [10.317, 3.21, 17.86], [8.538, 5.031, 23.552], [10.288, 3.732, 23.181], [5.04, 1.148, 22.079], [5.04, 5.028, 23.548], [7.004, 6.422, 15.519], [8.589, 0.821, 19.967], [1.465, 2.008, 17.697], [8.615, 7.426, 18.238], [6.786, 8.98, 23.178], [6.791, 3.735, 23.179], [10.285, 0.74, 17.922], [6.804, -0.542, 19.497], [6.786, 7.508, 21.786], [1.608, 8.759, 19.697], [1.537, 1.146, 22.08], [5.19, 7.331, 16.109], [1.537, 7.837, 23.601], [8.536, -0.221, 23.556], [5.089, 7.435, 18.094], [10.349, -0.55, 19.488], [10.286, 8.982, 23.179], [3.289, 2.258, 21.795], [10.288, 2.258, 21.793], [8.535, 7.838, 23.598], [5.041, 2.588, 23.606], [8.76, 7.226, 16.036], [3.308, 5.934, 17.72], [5.023, 6.193, 19.833], [2.863, 3.077, 18.705], [5.034, -0.221, 23.551], [10.288, 7.508, 21.789], [3.288, 7.509, 21.789], [5.247, 3.795, 19.049], [8.537, 6.396, 22.074], [3.397, 4.827, 19.493], [10.365, 8.49, 17.962], [5.037, 6.396, 22.074], [3.289, 3.732, 23.181], [1.549, 0.884, 19.808], [1.539, 5.027, 23.55], [6.827, 8.539, 17.968], [6.911, 4.949, 19.5], [1.183, 6.444, 16.014], [9.243, 4.535, 15.439], [1.447, 7.25, 18.233], [7.736, 2.774, 16.675], [8.539, 2.589, 23.606], [8.578, 8.91, 19.669], [10.285, 4.979, 21.594], [6.735, 0.964, 18.158], [8.538, 1.145, 22.081], [4.912, 0.91, 19.97], [1.537, 2.586, 23.609], [3.28, -0.27, 21.595], [10.229, 5.958, 18.021], [3.288, 4.981, 21.595], [10.284, -0.27, 21.596], [3.196, -0.505, 19.558], [5.037, 7.836, 23.602], [6.785, -0.27, 21.595], [8.635, 2.015, 18.31], [4.918, 8.902, 19.506], [1.535, -0.222, 23.553], [6.79, 4.98, 21.591], [6.791, 2.259, 21.792], [3.286, 8.983, 23.179], [3.367, 0.679, 17.852], [6.936, 1.62, 14.404], [2.717, 5.295, 16.023], [4.511, 10.098, 15.078], [5.213, 1.47, 14.648], [1.77, 0.763, 15.901], [4.964, 8.316, 14.516], [3.097, 8.602, 17.517], [3.164, -0.427, 16.342], [6.593, 4.548, 14.749], [10.302, 7.391, 14.973], [8.212, 2.887, 15.037], [6.6, 7.695, 14.092], [0.428, 0.397, 14.594], [4.699, 2.918, 13.655], [9.659, 1.708, 14.843], [0.109, 9.196, 14.92], [4.006, 5.165, 14.859], [1.826, 6.102, 19.84], [8.094, 3.468, 19.441], [4.872, 2.161, 16.241], [10.477, 4.69, 16.722]]}, "run_times": ["melt and quench of 2 cells with the learned potential PET-MAD, 64 runs (166 atoms): 3,446 to 5,649 s each on 4 vCPUs (AMD EPYC).", "r²SCAN relaxation, 128 runs (166 atoms): 92 to 744 s each on 16 vCPUs (AMD EPYC, Intel Xeon).", "HSE06 single point, 4 runs (166 atoms): 446 to 1,304 s each on 16 vCPUs (AMD EPYC, Intel Xeon)."]}